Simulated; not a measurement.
{"formula": "Cu2TiSe3", "space_group": "C2/m", "property": "point defect", "of": {"defect": "Nb on Ti's site"}, "method": {"name": "HSE06 supercell at one k-point, with the atoms held where r²SCAN left them after a search in PBEsol, and corrected for its size", "program": "VASP 6.6.1, with our DFT code for the band gap and the permittivities, our DFT code for the step to the valence-band top, and pydefect 0.10.1 for the correction", "known_error": "Twenty donors' levels were 0.13 eV from measured ones on average, but the eight deeper than 0.1 eV were 0.3 off and the worst 1.2. Any check of this hybrid's levels against measurement, here or in the notes, used r²SCAN's step from the supercell's highest filled level to the valence-band top. None was repeated with the hybrid's own step, which is used here. That step is calculated in our DFT code, and is taken to be the same in VASP."}, "notes": ["Only the nearest neighbours are listed, so longer bonds may be left out.", "The remaining notes are on the crystal's structure and ground state.", "r²SCAN puts Cu's and Ag's filled d levels too high, so such a compound's gap is typically 0.6 to 1.1 eV too narrow, and can close."], "caution": "Some of these results are doubtful; see the notes after them.", "structure": {"cell": {"a": 18.724, "b": 3.758, "c": 6.691, "beta": 95.09}, "sites": [["Cu", "4i", 0.0418, 0, 0.1635], ["Cu", "4i", 0.2898, 0, 0.5626], ["Ti", "4i", 0.3532, 0, 0.9427], ["Se", "4i", 0.0901, 0, 0.8431], ["Se", "4i", 0.2448, 0, 0.2107], ["Se", "4i", 0.4172, 0, 0.6409]], "relaxed_in": "r²SCAN", "starting_structure": "a calculated one, made by putting other elements into a structure from the Materials Project or the Crystallography Open Database and relaxing it with the learned potential PET-OMat"}, "values": {"host_band_gap_eV": 0.84, "stable_charges": [1, 0], "further_charges_may_be_stable": true, "transition_levels": [{"charges": "+1/0", "above_valence_band_eV": 0.38, "below_conduction_band_eV": 0.46}]}, "ground_state": {"method": "r²SCAN", "program": "our DFT code", "energy_above_hull_meV_per_atom": 0, "magnetic_order": "none"}, "notes_on_the_results": {"notes": ["Charges from +1 to −1 were calculated, in a supercell of 48 atoms whose images lie 10.1 Å apart. There, at one mean-value k-point, away from Γ, VASP relaxed eleven defect structures with PBEsol, and then, with r²SCAN, the best at each charge that the defect held. A relaxation stops, often at its first step in the second functional, once it is predicted to gain under 4 meV more in the first or 8 meV in the second, and that gain is counted. One that runs out of steps may have up to 50 meV left. The size correction (after Kumagai and Oba) uses a static permittivity of 12 to 31 by axis, from our DFT code's perturbation theory with r²SCAN. That functional gives this crystal a direct gap of only 0.47 eV, so the permittivity is a rough one, from a coarse k-mesh that avoids the points of high symmetry.", "VASP then ran HSE06 on three of the defect's structures and on the perfect cell, with the atoms held. Those are the states that were stable in r²SCAN or might become so, with any other spin that lay lowest in PBEsol but that neither of the two could hold, and the hybrid hasn't tested any other charge. The valence-band top is the perfect cell's highest level, moved by HSE06's own step from its k-point to the true top, and the gap of 0.8 eV is HSE06's by our DFT code. The step from the perfect cell's highest filled level to the valence-band top is 0.24 eV, by two HSE06 runs in our DFT code on r²SCAN's structures: the perfect supercell at its one k-point, and the crystal's own cell on a k-mesh. Having only one k-point shifts that level, usually downwards through the exact exchange, and counting the step from it cancels that error.", "As the Fermi level rises through the gap, the defect's charge goes from +1 to 0. (+1/0) lies 0.38 eV above the valence-band top and 0.46 eV below the conduction-band bottom. No negative state was found to be stable in the gap (though the crossing (0/−1) lies only 0.30 eV inside the conduction band).", "At a charge of +1, it has 6 Se at 2.49 to 2.84 Å and 3 Cu at 2.74 to 2.85 Å, where Ti had 6 Se at 2.44 to 2.83 Å and 3 Cu at 2.71 to 2.85 Å. At a charge of 0, with one unpaired electron and 75% of the atoms' spin on one Nb, it has 6 Se at 2.51 to 2.84 Å and 3 Cu at 2.73 to 2.87 Å, where Ti had 6 Se at 2.44 to 2.83 Å and 3 Cu at 2.71 to 2.85 Å.", "Where Nb has a partly filled d or f shell, its levels are less sure, since its structures and spins come from semilocal functionals, and a hybrid too can misplace such a shell. At a charge of −1 the extra electrons spread widely from each of the search's usual starting structures that settled in PBEsol, whose conduction band lies too low. So four distorted starting structures were relaxed again at a k-point where that band lies 0.19 eV higher. None gave a settled structure with those electrons localised in the gap. A DX centre isn't ruled out."]}, "run_times": {"this_property": ["Our DFT code, r²SCAN single point (12 atoms, 36 k-points): 9 s on 4 vCPUs (Intel Xeon).", "Our DFT code, HSE06 single point with band energies (12 atoms, 80 k-points, bands at 4 k-points): 4.3 min on 16 vCPUs (AMD EPYC).", "Our DFT code, HSE06 single point (12 atoms, 80 k-points): 3.1 min on 16 vCPUs (AMD EPYC).", "Our DFT code, r²SCAN single point with band energies (12 atoms, 135 k-points, bands at 4 k-points): 23 s on 4 vCPUs (Intel Xeon).", "Our DFT code, r²SCAN DFPT permittivity and Born charges with their ground state (12 atoms, 36 k-points): 3.6 min on 16 vCPUs (AMD EPYC).", "Our DFT code, r²SCAN DFPT Γ-point phonons with their ground state (12 atoms, 36 k-points): 16 min on 16 vCPUs (AMD EPYC).", "pydefect, finite-size charge corrections, 13 runs: 2 to 3 s each on 4 vCPUs (AMD EPYC), summing to 35 s.", "Our DFT code, HSE06 single point of the perfect supercell for the step to the valence-band top (48 atoms, 1 k-point): 26 s on 16 vCPUs (Intel Xeon).", "Our DFT code, HSE06 single point with band edges for the step to the valence-band top (12 atoms, 84 k-points): 46 s on 16 vCPUs (Intel Xeon).", "Its runs, timed or not, include those on the perfect crystal, and the semilocal search for the defect's structures."]}}